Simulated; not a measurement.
{"series": "Splitting the dimer of ZnFZ, in the gas", "what_changes": "the ligand Z", "about": "These values are gathered from the members' own records, and the series may have further members that aren't given here. A pair of members is compared in the methods that have both. The methods disagree on it if two put it in opposite orders, each by more than any stated margin, and it's otherwise too close to tell if one is within that margin. Signs are counted likewise. A percentage is null where the mean size is within the margin. Agreement between methods doesn't show that they're right.", "quantities": [{"quantity": "the reaction's enthalpy at 298 K, in kJ/mol", "methods_and_checks": ["Single points, in Gaussian bases, on PBE0-D3(BJ) structures, with shared vibrational and spin–orbit terms. CCSD(T) is in a triple-zeta basis, with MP2's correction to quadruple zeta. A member may never have been made. The check that follows covers only the members that are marked as within it. On 20 measured enthalpies of splitting dimers (halides of Li, Na, K, Al, Ga, In, Sn and Fe, and Al2Me6), ωB97M-V is off by a mean of 5 kJ/mol (3.1%), and passes the marks that were set beforehand."], "members": [{"member": "ZnHF (Z = H)", "note": "The dimer is bridged by 2 F.", "ωB97M-V": 124.3, "PBE0-D3(BJ)": 117.8, "r²SCAN-D4": 126.8, "ωB97M(2)": 122.6, "CCSD(T)": 137.4}, {"member": "ZnMeF (Z = Me)", "note": "The dimer is bridged by 2 F.", "ωB97M-V": 113.6, "PBE0-D3(BJ)": 106.4, "r²SCAN-D4": 113.9, "ωB97M(2)": 111.0, "CCSD(T)": 121.8}, {"member": "ZnF2 (Z = F)", "note": "The dimer is bridged by 2 F.", "ωB97M-V": 125.4, "PBE0-D3(BJ)": 119.0, "r²SCAN-D4": 124.9, "ωB97M(2)": 123.9, "CCSD(T)": 141.9}, {"member": "ZnFCl (Z = Cl)", "note": "The dimer is bridged by 2 F.", "ωB97M-V": 133.1, "PBE0-D3(BJ)": 127.0, "r²SCAN-D4": 134.9, "ωB97M(2)": 132.1, "CCSD(T)": 145.3}], "agreement": {"margin": 4.0, "all methods": {"on_each_member's_sign": {"agree": 4, "disagree": 0}, "on_each_pair's_order": {"agree": 4, "disagree": 0, "too_close_to_tell": 2}}, "PBE0-D3(BJ) against ωB97M-V": {"on_each_member's_sign": {"agree": 4, "disagree": 0}, "on_each_pair's_order": {"agree": 5, "disagree": 0, "too_close_to_tell": 1}, "mean_difference": -6.55, "mean_absolute_difference_as_percent_of_the_mean_size": 5.3, "mean_absolute_difference_in_changes_between_members_as_percent_of_their_mean_size": 5.7}, "r²SCAN-D4 against ωB97M-V": {"on_each_member's_sign": {"agree": 4, "disagree": 0}, "on_each_pair's_order": {"agree": 5, "disagree": 0, "too_close_to_tell": 1}, "mean_difference": 1.03, "mean_absolute_difference_as_percent_of_the_mean_size": 1.0, "mean_absolute_difference_in_changes_between_members_as_percent_of_their_mean_size": 17.6}, "ωB97M(2) against ωB97M-V": {"on_each_member's_sign": {"agree": 4, "disagree": 0}, "on_each_pair's_order": {"agree": 5, "disagree": 0, "too_close_to_tell": 1}, "mean_difference": -1.7, "mean_absolute_difference_as_percent_of_the_mean_size": 1.4, "mean_absolute_difference_in_changes_between_members_as_percent_of_their_mean_size": 8.4}, "CCSD(T) against ωB97M-V": {"on_each_member's_sign": {"agree": 4, "disagree": 0}, "on_each_pair's_order": {"agree": 4, "disagree": 0, "too_close_to_tell": 2}, "mean_difference": 12.5, "mean_absolute_difference_as_percent_of_the_mean_size": 10.1, "mean_absolute_difference_in_changes_between_members_as_percent_of_their_mean_size": 43.3}}}]}